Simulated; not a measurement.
{"formula": "SbTeI", "space_group": "C2/m", "property": "relaxed structure and ground state", "method": {"name": "BLYP", "program": "dft", "in_general": "The crystal is relaxed with density functional theory in a plane-wave PAW code, using BLYP, a GGA functional, with spin. DFT starts from a learned potential's guess (PET-MAD or PET-OMat) where that lies near the starting structure, and from the starting structure too where the guess goes far. A few collinear magnetic orders are tried wherever a moment survives, and the relaxation keeps the starting symmetry unless such an order lowers it. All this is at 0 K, for perfectly ordered crystals, without zero-point energy, spin–orbit coupling, a Hubbard U or long-range dispersion forces.", "caveats": ["Spin–orbit coupling, which is left out, may narrow this gap. In our tests on 207 iodides, pooled over methods from PBE and r²SCAN to hybrids and G₀W₀, it took 0.2 eV off the gap in the median, and up to 0.5.", "It is sometimes given in P-1, a subgroup of this structure's C2/m."]}, "caution": "Some of these results are doubtful; see the notes after them.", "values": {"volume_Å3_per_atom": 71.85, "density_g_per_cm3": 2.9, "formation_energy_eV_per_atom": -0.227, "band_gap_eV": 1.13, "least_direct_gap_eV": 1.23, "magnetic_order": "none"}, "structure": {"cell": {"a": 24.157, "b": 4.48, "c": 13.867, "beta": 144.93}, "sites": [["Sb", "4i", 0.1307, 0, 0.278], ["Te", "4i", 0.234, 0, 0.6055], ["I", "4i", 0.4825, 0, 0.1484]], "relaxed_in": "BLYP", "starting_structure": "a measured one from the Crystallography Open Database", "before_relaxation": {"space_group": "C2/m", "cell": {"a": 13.676, "b": 4.228, "c": 9.194, "beta": 128.59}, "sites": [["Sb", "4i", 0.1342, 0, 0.2534], ["Te", "4i", 0.174, 0, 0.5944], ["I", "4i", 0.4184, 0, 0.1365]]}}, "measured": ["The calculation began from the structure of COD 1008205 (Ibanez et al., Journal of Solid State Chemistry, 1983, doi:10.1016/0022-4596(83)90082-8)."], "notes_on_the_results": {"notes": ["Relaxed SbTeI: space group C2/m, 6 atoms in the primitive cell, 71.85 Å³ per atom, 2.90 g/cm³", "Neighbours: Sb has 3 Te (1 at 2.88 and 2 at 3.11 Å) and 2 I at 3.24 Å [SbTe₃I₂ square pyramid]. Te has 3 Sb (1 at 2.88 and 2 at 3.11 Å). I has 2 Sb at 3.24 Å (87° apart).", "The strongest bonds, judged by their lengths, form chains, and the shortest contact between those is Te–I at 4.33 Å.", "DFT ends in this structure from a learned potential's guess, which lay near the starting structure.", "Formation energy: −0.227 eV per atom, from rhombohedral Sb (space group R-3m), trigonal Te (space group P3_121) and solid I₂ (space group Cmce).", "Magnetism: no moments survive from a start with parallel spins.", "Band gap (BLYP): 1.13 eV, indirect, from a point near k = (1, 0.11, −0.5) to the zone-boundary point k = (0, 0, 0.5). The least direct gap is 1.23 eV, at the zone-boundary point k = (1, 0, −0.5). Spin–orbit coupling, which is left out, may narrow this gap. In our tests on 207 iodides, pooled over methods from PBE and r²SCAN to hybrids and G₀W₀, it took 0.2 eV off the gap in the median, and up to 0.5. Here k is in the reciprocal axes of the conventional cell."], "on_the_method": {"caveats": ["Its layers, chains or molecules are all but unbound in this functional, so its volume probably depends on where the relaxation stopped."]}}, "run_times": {"this_calculation": ["BLYP single point (6 atoms, 48 k-points, spin-polarised): 8 s on 4 vCPUs (AMD EPYC).", "BLYP relaxation, unconverged (6 atoms, 81 k-points, 30 steps): 2.0 min on 4 vCPUs (AMD EPYC).", "BLYP relaxation, 2 runs (6 atoms): 10 s (54 k-points, 2 steps) and 94 s (81 k-points, 16 steps) on 4 vCPUs (AMD EPYC).", "BLYP relaxation (6 atoms, 108 k-points, 17 steps): 92 s on 16 vCPUs (AMD EPYC).", "BLYP single point with band energies, 3 runs (6 atoms, 20 k-points): from 5 s (bands at 11 k-points) to 31 s (bands at 75 k-points) on 4 vCPUs, summing to 61 s.", "Together these used 44 vCPU-minutes."]}}